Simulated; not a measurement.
{"formula": "NbPdPt", "space_group": "Cmcm", "property": "optical response and colour of a metal", "method": {"name": "r²SCAN", "program": "dft", "known_error": "In our tests on 21 metals, its reflectance near 633 nm missed the measured one by 4 percentage points in the median, but by 19 to 28 in copper, TiN and AuAl₂, and in an earlier test by 38 in VN."}, "notes": ["The spectrum is that of independent particles, without local fields or spin–orbit coupling. The free electrons' damping isn't calculated, but taken as 0.1 eV. The transitions between bands are smeared by 0.1 eV, and their lifetimes, which would smooth peaks and dips, are left out.", "A reflectance is a flat surface's at normal incidence, and the colour is that of its mirror reflection in daylight. They and ε are means over polarisations. The film is free-standing and has that mean ε, and the sunlight is AM1.5G. The sphere is far smaller than the wavelength, and a value for a range is a mean over photon energy. The dip is the lowest clear local minimum from 390 to 750 nm, and its place is only rough.", "The lowest plasmon is taken as the first energy at which ε₁ rises through zero with an ε₂ under 2, or under 5 if that zero is sharp. The strongest peak of energy loss can lie far higher. Over 8 eV ε₁ often grazes zero, so the plasmon can be many eV wide, and another zero could have counted. Its energy hasn't been tested against measurement."], "values": {"unscreened_plasma_energy_of_free_electrons_eV": 5.43, "least_unscreened_plasma_energy_over_polarisations_eV": 3.86, "polarisation_of_plasmon_and_onset": "along a", "lowest_plasmon_eV": 11.85, "interband_onset_eV": null, "reflectance_percent": {"450 nm": 52, "550 nm": 54, "633 nm": 53, "650 nm": 53}, "permittivity_at_633_nm": {"ε1": 5.3, "ε2": 21}, "dip_in_reflectance": {"wavelength_nm": 460, "reflectance_percent": 52}, "interband_ε2": {"0.5 eV": 53, "0.75 eV": 35, "1 eV": 33, "1.25 eV": 31, "1.5 eV": 25, "2 eV": 21, "3 eV": 24, "5 eV": 11}, "colour_CIELAB": {"L*": 78, "a*": -1, "b*": 1, "C*": 1}, "sunlight_absorbed_by_an_opaque_piece_percent": 40, "daylight_through_a_10_nm_film_percent": 20, "width_of_hyperbolic_range_eV": 0.0, "absorption_of_a_small_sphere_in_water_um2_per_um3": {"400 to 700 nm": 10, "700 to 1350 nm": 4.5}, "mean_interband_ε2_from_800_to_2500_nm": 34}, "structure": {"cell": {"a": 2.801, "b": 14.705, "c": 4.56}, "sites": [["Nb", "4c", 0, 0.1119, 0.25], ["Pd", "4c", 0, 0.7769, 0.25], ["Pt", "4c", 0, 0.4455, 0.25]], "relaxed_in": "r²SCAN", "starting_structure": "a calculated one from the Open Quantum Materials Database"}, "ground_state": {"method": "r²SCAN", "program": "dft", "energy_above_hull_meV_per_atom": 0, "magnetic_order": "none"}, "notes_on_the_results": {"notes": ["The free electrons' plasma energy is 5.43 eV (7.5 along a, 3.9 along b and 4.1 along c). The plasmon is given for light polarised along a, where the crystal conducts best. That polarisation's ε₁ first rises through zero at 2.93 eV, but with an ε₂ of 17 that is too damped to count as a plasmon. The lowest zero that is sharp, or has little loss, is the plasmon at 11.85 eV.", "For light polarised along a, the ε₂ of the transitions between bands is already over 1 at 0.3 eV, the lowest energy that is looked at, so no onset is given. A clear window, in which it stays under 1 just above the plasmon, is looked for only where the plasmon lies under 5 eV.", "At 633 nm, by axis, ε is −4.7 + 22i along a, 11 + 20i along b and 9.5 + 22i along c. Depending on the polarisation, it reflects 60% along a, 48% along b and 50% along c, a contrast of 11 points by the unrounded values.", "The absorption of a small sphere of it in water has no strong, clear peak between 0.5 and 5 eV, but rises to 48 μm² per μm³ by 5 eV. The sphere's plasmon needs ε₁ near −3.5 and a small ε₂.", "From 0.66 eV to 2.92 eV, ε₁ is negative for one polarisation and positive for another, and that is the widest of several such stretches. But to count as hyperbolic it has to be larger in size than ε₂ in both, and no such range is 0.05 eV wide. Within that stretch it comes nearest at 1.00 eV, where ε is −37 + 31i along a, 4.3 + 44i along b and 15 + 34i along c."]}, "run_times": {"this_property": ["r²SCAN single point with independent-particle optics (6 atoms, 630 k-points, 315-point k-mesh for the optics, 111 bands, k·p interpolation between the k-points): 86 s on 4 vCPUs (AMD EPYC)."]}}